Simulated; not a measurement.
{"formula": "Na5CoO4", "space_group": "Pbca", "property": "effective masses", "method": {"name": "r²SCAN+U without spin–orbit coupling or phonons, as the bare bands' conductivity masses, averaged over each edge's carriers at 300 K", "program": "The DFT code and BoltzTraP2 26.3.1"}, "notes": ["A carrier's mass is the harmonic mean over directions.", "The distance to the next band is the least at one k-point, among the states within 0.1 eV of the edge.", "The moments are held in their order, which a real crystal may have lost at 300 K. Another order, even of nearly the same energy, can halve or double a heavy mass.", "Values are capped at 50 mₑ. A heavier mass is only rough, and the interpolation's noise can make it far too light.", "These masses can depend strongly on the U, and with the same U two codes differed by a quarter in one of our tests. Real carriers in such a crystal may hop as small polarons, which are left out.", "Coordinates of k are in the reciprocal axes of the conventional cell.", "The remaining notes are on the crystal's structure and ground state.", "In our tests on oxides, the gap in r²SCAN with a U missed measured ones by 0.5 eV on average, and was about as often too wide as too narrow.", "r²SCAN+U can choose the wrong magnetic order, or give one to a crystal that really has none."], "caution": "Some of these results are doubtful; see the notes after them.", "structure": {"cell": {"a": 5.924, "b": 17.776, "c": 10.278}, "sites": [["Na", "8c", 0.0799, 0.1402, 0.1998], ["Na", "8c", 0.0765, 0.065, 0.9374], ["Na", "8c", 0.0833, 0.5017, 0.1603], ["Na", "8c", 0.1046, 0.6714, 0.8267], ["Na", "8c", 0.1034, 0.7478, 0.5785], ["Co", "8c", 0.1738, 0.1229, 0.4597], ["O", "8c", 0.1404, 0.6206, 0.0432], ["O", "8c", 0.1892, 0.5469, 0.3651], ["O", "8c", 0.2347, 0.7115, 0.3707], ["O", "8c", 0.2431, 0.6244, 0.6373]], "relaxed_in": "r²SCAN+U (U = 2.3 eV on Co)", "starting_structure": "a measured one from the Crystallography Open Database"}, "values": {"electron_mass_mₑ": 46, "electron_masses_by_direction_mₑ": {"along a": 17, "along c": "over 50", "along b": "over 50"}, "electron_density_of_states_mass_mₑ": 21, "effective_density_of_conduction_states_at_300_K_per_cm3": 2.5e+21, "conduction_bottom_at": "zone-boundary point k = (0.5, 0, 0.5)", "distance_to_the_next_conduction_band_of_its_spin_eV": 0.0, "hole_mass_mₑ": 9.7, "hole_masses_by_direction_mₑ": {"along a": 3.8, "along b": 30, "along c": "over 50"}, "hole_density_of_states_mass_mₑ": 7.3, "effective_density_of_valence_states_at_300_K_per_cm3": 4.9e+20, "valence_top_at": "Γ", "distance_to_the_next_valence_band_of_its_spin_eV": 0.0}, "ground_state": {"method": "r²SCAN+U", "program": "dft", "energy_above_hull_meV_per_atom": 1, "magnetic_order": "antiferromagnetic"}, "notes_on_the_results": {"notes": ["Electrons, whose edge lies at the zone-boundary point k = (0.5, 0, 0.5): 16.8 mₑ along a, 190 along c and 1500 along b, with a harmonic mean of 45.9. Their density-of-states mass, with all bands and valleys, is 21.4 mₑ. Two bands of one spin meet at the edge, to within 5 meV.", "Holes, whose edge lies at Γ: 3.81 mₑ along a, 29.5 along b and 69 along c, with a harmonic mean of 9.66. Their density-of-states mass, with all bands and valleys, is 7.28 mₑ. At the edge's own wavevector, the next band of its spin lies 0.04 eV lower. Among the states within 0.1 eV of the edge, that vertical distance falls to zero.", "HSE06 puts the conduction bottom at Γ, so the electrons' masses may differ from these.", "The gap of these bands, 1.74 eV, is well under HSE06's, 3.09, but HSE06 can overstate the gaps of such compounds, so either may be the nearer."], "on_the_method": {"known_error": "We have no test on magnets or on bands as narrow as its electrons' and holes', whose masses depend strongly on the functional and the U, and whose real carriers often hop as small polarons."}}, "run_times": {"this_property": ["r²SCAN+U single point with band energies, 6 runs (80 atoms, 40 k-points, spin-polarised): from 2.9 min (bands at 18 k-points) to 22 min (bands at 160 k-points) on 16 vCPUs, summing to 72 min.", "BoltzTraP2, band interpolation and Boltzmann transport (80 atoms, 20 bands, 71 irreducible k-points): 3 s on 4 vCPUs (Intel Xeon).", "Together these used 19 vCPU-hours."]}}